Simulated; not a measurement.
{"formula": "La2RhGe", "space_group": "Amm2", "property": "optical response and colour of a metal", "method": {"name": "r²SCAN", "program": "dft", "known_error": "In our tests on 21 metals, its reflectance near 633 nm missed the measured one by 4 percentage points in the median, but by 19 to 28 in copper, TiN and AuAl₂, and in an earlier test by 38 in VN."}, "notes": ["The spectrum is that of independent particles, without local fields or spin–orbit coupling. The free electrons' damping isn't calculated, but taken as 0.1 eV. The transitions between bands are smeared by 0.1 eV, and their lifetimes, which would smooth peaks and dips, are left out.", "A reflectance is a flat surface's at normal incidence, and the colour is that of its mirror reflection in daylight. They and ε are means over polarisations. The film is free-standing and has that mean ε, and the sunlight is AM1.5G. The sphere is far smaller than the wavelength, and a value for a range is a mean over photon energy.", "r²SCAN misplaces the f levels of La, so the transitions from or to them are unreliable.", "The lowest plasmon is taken as the first energy at which ε₁ rises through zero with an ε₂ under 2, or under 5 if that zero is sharp. The strongest peak of energy loss can lie far higher. Over 8 eV ε₁ often grazes zero, so the plasmon can be many eV wide, and another zero could have counted. Its energy hasn't been tested against measurement."], "values": {"unscreened_plasma_energy_of_free_electrons_eV": 3.11, "least_unscreened_plasma_energy_over_polarisations_eV": 2.15, "polarisation_of_plasmon_and_onset": "along a", "lowest_plasmon_eV": 12.6, "interband_onset_eV": null, "reflectance_percent": {"450 nm": 47, "550 nm": 52, "633 nm": 53, "650 nm": 53}, "permittivity_at_633_nm": {"ε1": 1.3, "ε2": 20}, "interband_ε2": {"0.5 eV": 41, "0.75 eV": 45, "1 eV": 31, "1.25 eV": 28, "1.5 eV": 22, "2 eV": 19, "3 eV": 13, "5 eV": 8.4}, "colour_CIELAB": {"L*": 77, "a*": -2, "b*": 4, "C*": 4}, "sunlight_absorbed_by_an_opaque_piece_percent": 45, "daylight_through_a_10_nm_film_percent": 24, "width_of_hyperbolic_range_eV": 0.0, "absorption_of_a_small_sphere_in_water_um2_per_um3": {"400 to 700 nm": 16, "700 to 1350 nm": 5.7}, "mean_interband_ε2_from_800_to_2500_nm": 34}, "structure": {"cell": {"a": 4.327, "b": 4.401, "c": 10.681}, "sites": [["La", "2a", 0, 0, 0], ["La", "2b", 0.5, 0, 0.2837], ["Rh", "2a", 0, 0, 0.7255], ["Ge", "2b", 0.5, 0, 0.5794]], "relaxed_in": "r²SCAN", "starting_structure": "a calculated one from the Open Quantum Materials Database"}, "ground_state": {"method": "r²SCAN", "program": "dft", "energy_above_hull_meV_per_atom": 71, "magnetic_order": "none"}, "notes_on_the_results": {"notes": ["The free electrons' plasma energy is 3.11 eV (3.5 along a, 3.5 along b and 2.2 along c). The plasmon is given for light polarised along a, where the crystal conducts best. That polarisation's ε₁ first rises through zero at 0.96 eV, but with an ε₂ of 28 that is too damped to count as a plasmon. The lowest zero that is sharp, or has little loss, is the plasmon at 12.60 eV.", "Up to 8 eV, the mean ε₂ of the transitions between bands has a local peak of 49 at 0.6 eV. For light polarised along a, the ε₂ of the transitions between bands is already over 1 at 0.3 eV, the lowest energy that is looked at, so no onset is given. A clear window, in which it stays under 1 just above the plasmon, is looked for only where the plasmon lies under 5 eV.", "At 633 nm, by axis, ε is −2.2 + 16i along a, 1.6 + 17i along b and 4.5 + 27i along c. Depending on the polarisation, it reflects 53% along a, 50% along b and 56% along c, a contrast of 6 points.", "The absorption of a small sphere of it in water has no strong, clear peak between 0.5 and 5 eV, but rises to 59 μm² per μm³ by 5 eV. The sphere's plasmon needs ε₁ near −3.5 and a small ε₂.", "From 0.3 eV, the lowest energy that is looked at, to 2.09 eV, ε₁ is negative for one polarisation and positive for another, and that is the widest of several such stretches. But to count as hyperbolic it has to be larger in size than ε₂ in both, and no such range is 0.05 eV wide. Within that stretch it comes nearest at 0.38 eV, where ε is −53 + 62i along a, −28 + 63i along b and 27 + 30i along c."]}, "run_times": {"this_property": ["r²SCAN single point with independent-particle optics (4 atoms, 560 k-points, 140-point k-mesh for the optics, 85 bands, k·p interpolation between the k-points): 49 s on 4 vCPUs (AMD EPYC)."]}}